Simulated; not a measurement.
{"material": "amorphous Al₄₉Si₃₂P₁₉ oxide", "nominal_atomic_percent": {"Al": 17.19, "O": 64.91, "P": 6.67, "Si": 11.23}, "how_its_cells_were_made": "The learned potential PET-MAD-S 1.6 cooled 6 melts of about 101 atoms (starting temperature 3800 to 4300 K) at 84 to 95 K/ps, with its pressure corrected to DFT's, to 45% of their starting temperature, and then to 300 K in a few ps. VASP, in r²SCAN+rVV10 without spin, then relaxed each glass's atoms and volume at 0 K. Springs kept the hot anions from pairing. So fast a quench leaves more disorder than a real glass has, and the composition may really crystallise or unmix.", "cell": "Number 3 of 6. One cell's values scatter about the glass's.", "atoms_in_the_cell": {"Al": 18, "O": 66, "P": 6, "Si": 12}, "structure": {"method": "A learned potential's quench, last relaxed in r²SCAN+rVV10 by our DFT code.", "cubic_cell_side_angstrom": 11.104, "positions_angstrom": {"Al": [[1.62, 10.15, 4.36], [7.44, 5.1, 0.84], [8.99, 9.71, 0.19], [9.05, 1.42, 9.93], [8.49, 7.25, 4.77], [9.97, 4.43, 2.35], [6.54, 0.31, 10.44], [5.4, 3.96, 9.87], [1.03, 5.41, 9.6], [4.04, 4.1, 4.67], [8.47, 5.63, 6.69], [1.65, 8.47, 9.72], [3.43, 4.91, 0.19], [10.75, 5.11, 5.43], [1.04, 0.54, 10.73], [2.55, 8.7, 7.11], [10.89, 10.12, 8.89], [8.9, 10.91, 3.35]], "O": [[9.73, 7.56, 3.43], [8.17, 5.07, 8.35], [5.73, 4.14, 4.04], [5.47, 0.79, 7.44], [1.71, 5.02, 0.07], [4.96, 7.62, 5.79], [3.97, 3.32, 10.77], [5.74, 10.22, 9.48], [10.71, 0.81, 9.65], [1.82, 6.81, 2.02], [5.59, 7.25, 8.32], [3.83, 7.63, 3.38], [3.38, 2.51, 4.48], [6.84, 6.63, 1.46], [10.03, 1.1, 3.19], [5.29, 1.14, 0.16], [8.11, 2.91, 4.4], [6.35, 9.46, 7.06], [3.23, 7.83, 9.51], [7.21, 10.89, 3.15], [2.21, 5.05, 8.39], [5.34, 7.82, 10.95], [5.73, 3.23, 8.37], [6.52, 3.98, 0.02], [8.09, 4.49, 2.4], [9.82, 6.55, 5.9], [9.98, 1.55, 5.89], [1.2, 5.0, 6.15], [8.26, 0.25, 0.04], [10.61, 4.51, 3.88], [5.06, 9.75, 4.26], [7.36, 8.41, 4.12], [7.62, 8.65, 0.25], [10.04, 10.64, 7.38], [2.6, 6.95, 6.87], [2.69, 9.05, 5.29], [2.61, 1.19, 10.65], [3.69, 4.7, 6.37], [7.52, 7.16, 6.55], [7.4, 1.28, 9.14], [9.1, 3.16, 9.8], [10.95, 8.04, 1.25], [4.1, 5.71, 1.53], [2.56, 0.13, 3.47], [0.49, 9.23, 3.38], [7.62, 2.27, 6.8], [9.49, 9.72, 2.08], [8.67, 5.46, 10.73], [0.81, 7.05, 10.37], [10.54, 5.01, 9.08], [9.51, 4.07, 6.35], [9.74, 9.31, 9.85], [7.82, 5.51, 4.81], [1.14, 2.26, 3.03], [9.34, 10.4, 4.99], [10.59, 5.57, 1.26], [3.5, 2.05, 1.89], [4.5, 5.56, 9.94], [3.82, 9.77, 7.63], [1.15, 9.99, 10.3], [1.09, 8.95, 8.07], [0.36, 0.69, 1.23], [0.63, 10.93, 5.58], [10.33, 2.89, 1.53], [2.99, 5.19, 3.83], [5.88, 8.91, 1.97]], "P": [[9.1, 4.67, 9.51], [10.49, 8.56, 2.59], [6.44, 7.98, 0.89], [10.28, 0.01, 5.97], [11.03, 1.74, 2.24], [2.45, 5.43, 6.9]], "Si": [[5.28, 10.34, 7.94], [6.13, 7.88, 6.91], [6.43, 9.51, 3.44], [8.81, 2.69, 5.84], [3.85, 1.8, 0.33], [4.15, 8.48, 4.68], [7.31, 4.26, 3.9], [4.66, 7.16, 9.62], [3.19, 6.29, 2.72], [0.69, 6.53, 0.9], [2.73, 1.71, 3.27], [6.51, 1.93, 7.9]]}}, "density": {"method": "The volume that VASP's r²SCAN+rVV10 gave after the learned potential's quench.", "known_error": "It was 4% from the measured density (root mean square) in 45 oxide glasses and dense films.", "g_per_cm3": 2.5}, "thermal_conductivity": {"method": "Calculated by the harmonic theory of Allen and Feldman, in r²SCAN+rVV10 without spin, by our plane-wave PAW DFT code. That relaxed the cell's atoms again at its volume, to 0.003 eV/Å, and found its force constants by perturbation theory, at 500 eV and Γ. They were interpolated to 4×4×4 wavevectors, with the long-ranged forces of the Born charges. A mode's diffusivity sums its couplings to the others by the heat flux, and we gave that sum's delta function a Gaussian's standard deviation of 1.5 meV, which is four spacings of the lower half of the modes. The modes have Bose–Einstein statistics, and the structure is frozen at every temperature. Anharmonicity, the long free paths of sound waves, any electrons' heat and a film's interfaces are left out.", "known_error": "It usually reads low, and it failed its check on films. For about 55 bulk oxide glasses at room temperature, it gave a median 0.8 of the measured value, and 0.65 to 1.1 for eight in ten. About a quarter of those were measured as diffusivities, which we multiplied by our own heat capacities. For 19 oxide and nitride films the median was 0.8 too, but that range was 0.5 to 1.6, and it predicted the changes between one laboratory's films no better than assuming none. In–Zn and In–Ga–Zn oxides read 0.45 to 0.75, and no oxide of Hf or Zr could be checked. Other temperatures are nearly unchecked, and the cold values can be much lower still, as Si₃N₄'s was at 100 K.", "at_300_k_w_per_m_k": 1.01, "along_x_y_and_z_at_300_k_w_per_m_k": [1.06, 0.92, 1.04], "by_temperature_w_per_m_k": {"100 K": 0.485, "150 K": 0.683, "200 K": 0.825, "250 K": 0.929, "300 K": 1.01, "400 K": 1.11, "500 K": 1.18, "600 K": 1.22}}, "dielectric_response": {"method": "Perturbation theory in r²SCAN+rVV10 by our DFT code, on a shifted 2×2×2 mesh, with the ions' part from the harmonic modes at Γ. One soft mode can dominate that part in a cell.", "known_error": "These weren't themselves checked against measurements. In 356 oxide cells both constants were a median 2% above those of a method in VASP, whose static constant erred by about 25% against measured oxides. That one was 1.6 to 1.8 times too high for five of nine films with much La or Zr, and only 0.4 to 0.6 of the four highest measured constants, those of Nb₂O₅, SrTa₂O₆, LaLuO₃ and a bismuth borate.", "electronic_dielectric_constant": 2.34, "static_dielectric_constant": 5.18, "mean_born_charges_e": {"Al": 2.72, "O": -1.66, "P": 3.59, "Si": 3.24}}, "run_times": ["r²SCAN+rVV10 relaxation, perturbation theory with a field and Allen–Feldman sums in our DFT code (102 atoms): 500 s on 16 vCPUs (AMD EPYC)."]}